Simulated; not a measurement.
{"formula": "Nb6VNi", "space_group": "I4/mmm", "property": "electric field gradients and quadrupole couplings", "method": {"name": "r²SCAN", "program": "our DFT code", "known_error": "In our tests on 74 crystals, none a known magnet or with a U, 83 quadrupole couplings lay typically 10% from the measured ones, but small ones can be far off, and in four salts with nearly degenerate d orbitals Fe's Mössbauer splittings were mostly 1.6 to 3 times too large."}, "notes": ["The gradients are for atoms at rest. Vzz is the tensor's principal value of largest size. A coupling is the size of eQVzz/h, for the isotope's tabulated quadrupole moment Q (Stone, IAEA, INDC(NDS)-0833, 2021). A site's number counts its element's sites in the structure's order.", "The gradient at Ni is less sure than the known error says. In our repeats of gradients over 0.3 × 10²¹ V/m² that passed our other checks, our DFT code's and VASP's sizes differed by over a quarter at 17 of 48 sites of Ni and 12 of 44 of Ir, against 4% of all others.", "The gradients are those of the magnetic state, whose order, uneven filling of the orbitals or slight distortion can give a site a gradient or an asymmetry that the structure's symmetry forbids. Where it makes a site's atoms differ, the largest is given. An NQR line leaves out the hyperfine field of that order, which would split it.", "The remaining notes are on the crystal's structure and ground state.", "r²SCAN can give a metal moments that are too large, or that the real one lacks, and can choose the wrong order."], "caution": "Some of these results are doubtful; see the notes after them.", "values": {"sites": {"Nb1": {"Vzz_1e21_V_per_m2": 2.5, "asymmetry": 0.06, "Vzz_axis": "along c (towards a neighbouring V)", "isotope": "93Nb", "quadrupole_coupling_size_MHz": 19.4, "highest_NQR_line_MHz": 3.23}, "Nb2": {"Vzz_1e21_V_per_m2": -1.95, "asymmetry": 0.85, "Vzz_axis": "at right angles to c", "isotope": "93Nb", "quadrupole_coupling_size_MHz": 15.1, "highest_NQR_line_MHz": 2.36}, "V": {"Vzz_1e21_V_per_m2": -5.84, "asymmetry": 0.03, "isotope": "51V", "quadrupole_coupling_size_MHz": 7.35, "highest_NQR_line_MHz": 1.57}, "Ni": {"Vzz_1e21_V_per_m2": -1.58, "asymmetry": 0.03, "isotope": "61Ni", "quadrupole_coupling_size_MHz": 6.19, "highest_NQR_line_MHz": 3.09}}}, "structure": {"cell": {"a": 4.569, "c": 12.72}, "sites": [["Nb", "4e", 0, 0, 0.2452], ["Nb", "8g", 0, 0.5, 0.1199], ["V", "2a", 0, 0, 0], ["Ni", "2b", 0, 0, 0.5]], "relaxed_in": "r²SCAN", "starting_structure": "a calculated one from the Alexandria database"}, "ground_state": {"method": "r²SCAN", "program": "our DFT code", "energy_above_hull_meV_per_atom": 100, "magnetic_order": "antiferromagnetic"}, "notes_on_the_results": {"notes": ["By Löwdin's projections, Nb1's d orbitals hold 4.40 electrons, and dxy + dx²−y² − (dxz + dyz)/2 − dz² is 0.00, with z along the axis of Vzz; Nb2's d orbitals hold 4.38 electrons, and dxy + dx²−y² − (dxz + dyz)/2 − dz² is +0.10, with z along the axis of Vzz. These counts move charge from anions to cations, so they compare only between sites with like neighbours, and to about 0.03 electron. A positive imbalance makes Vzz more positive, but uneven p orbitals, which aren't counted, often outweigh it.", "At V and Ni, a coarser mesh of k-points may change the gradient by up to a quarter, or by 0.04 × 10²¹ V/m² where it is small.", "Where the asymmetry is near 1, Vzz's sign and axis say little."]}, "run_times": {"this_property": ["Our DFT code, r²SCAN single point with electric field gradients, 2 runs (16 atoms, spin-polarised): 44 s (320 k-points) and 86 s (720 k-points) on 16 vCPUs (AMD EPYC).", "Our DFT code, r²SCAN single point (16 atoms, 400 k-points, spin-polarised): 53 s on 16 vCPUs (AMD EPYC).", "Together these used 49 vCPU-minutes."]}}